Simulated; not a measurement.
{"formula": "Sc3Co2Cu", "space_group": "P4/mmm", "property": "relaxed structure and formation energy", "method": {"name": "r²SCAN", "program": "dft", "known_error": "On magnetic metals in our tests, it missed measured formation enthalpies by 0.08 eV per atom and volumes by 2% on average. Its competing phases and elements may have used any of our builds. Put on one zero, their energies agreed within 0.13 meV per atom in nine of ten, but about one magnetic run in fifty ended in another state."}, "notes": ["A learned potential took the relaxation's first steps, and DFT finished it. No distortion of lower symmetry was looked for, except any that an order of spins or orbitals brings, so the crystal may be unstable against one.", "The hull is built from a list of measured and predicted phases of these elements, in the same method. Most of those were relaxed by a learned potential and then loosely by DFT, which in a few left the potential's cell as it was.", "In our tests the cohesive energies of 22 transition metals missed by 0.4 eV per atom on average, and a compound carries its elements' errors in proportion.", "The states at the Fermi level are averaged over about 0.1 eV.", "A label such as Sc1 counts that element's sites, in the structure's order.", "The formation energy is relative to hcp Sc (ferromagnetic in r²SCAN, unlike the real metal; the moments lower that metal by about 40 meV per Sc atom), ferromagnetic fcc Co (lower in r²SCAN than its usual form) and fcc Cu.", "Our list of phases has no other structure of this formula, so none was compared.", "r²SCAN puts the magnetic metals Cr, Fe and Co too low in energy beside many of their compounds, so one that has been made can seem unstable, most of all where that element is among its competing phases. In our tests, the formation energies of CoSb, Co₂P, Zr₂Co, HfCo₂, FeGe, FeSi and Cr₃Si lay about 0.1 to 0.2 eV per atom above measured ones, but those of Pt's alloys with Cr or Fe (CrPt₃, FePt, FePt₃ and Fe₃Pt) lay about as far below.", "r²SCAN can give a metal moments that are too large, or that the real one lacks, and can choose the wrong order."], "caution": "Some of these results are doubtful; see the notes after them.", "structure": {"cell": {"a": 3.187, "c": 9.505}, "sites": [["Sc", "1a", 0, 0, 0], ["Sc", "2g", 0, 0, 0.3243], ["Co", "2h", 0.5, 0.5, 0.1681], ["Cu", "1d", 0.5, 0.5, 0.5]], "relaxed_in": "r²SCAN", "before_relaxation": {"source": "a calculated one from the Alexandria database", "space_group": "P4/mmm", "cell": {"a": 3.139, "c": 9.743}, "sites": [["Sc", "1a", 0, 0, 0], ["Sc", "2g", 0, 0, 0.3191], ["Co", "2h", 0.5, 0.5, 0.1637], ["Cu", "1d", 0.5, 0.5, 0.5]]}}, "values": {"formation_energy_eV_per_atom": -0.298, "energy_above_hull_meV_per_atom": 0, "cohesive_energy_eV_per_atom": 4.54, "band_gap_eV": 0.0, "states_at_fermi_level_per_eV_per_atom": 0.55, "unenhanced_sommerfeld_coefficient_mJ_per_K2_per_mol_of_atoms": 1.29, "density_g_per_cm3": 5.44, "volume_Å3_per_atom": 16.09, "magnetic_order": "ferromagnetic", "kind_of_order_is_decided_in_this_method": false, "net_moment_μB_per_formula_unit": 1.11, "dimensions_of_bonding": 3, "is_polar": false, "nearest_neighbours_Å": {"Sc–Co": 2.7, "Sc–Cu": 2.81}, "neighbours": {"Sc1": "8 Co at 2.76 Å and 6 Sc (2 at 3.08 and 4 at 3.19 Å)", "Sc2": "4 Co at 2.70 Å, 4 Cu at 2.81 Å and 6 Sc (1 at 3.08, 4 at 3.19 and 1 at 3.34 Å)", "Co": "8 Sc (4 at 2.70 and 4 at 2.76 Å), 1 Cu at 3.15 Å and 5 Co (4 at 3.19 and 1 at 3.20 Å)", "Cu": "8 Sc at 2.81 Å, 2 Co at 3.15 Å and 4 Cu at 3.19 Å"}, "lowest_mixture_of_other_formulas": [{"formula": "Sc4Co3Cu", "space_group": "P4/mmm", "share_of_atoms": 0.667, "formation_energy_eV_per_atom": -0.297, "structure_is_from": "Alexandria"}, {"formula": "Sc2CoCu", "space_group": "P4/mmm", "share_of_atoms": 0.333, "formation_energy_eV_per_atom": -0.294, "structure_is_from": "Alexandria"}], "energy_above_that_mixture_meV_per_atom": -2}, "notes_on_the_results": {"notes": ["The relaxed crystal is itself among the listed phases, one from Alexandria.", "The magnetic order is undecided, since the lowest states are too close to rank with confidence."]}, "run_times": {"relaxation_and_ground_state": ["The learned potential PET-OMat, first guess at the structure, which DFT may not use (6 atoms): 7 s on 4 vCPUs (AMD EPYC).", "r²SCAN single point, 17 runs: from 6 s (6 atoms, 324 k-points, light settings) to 31 s (12 atoms, 192 k-points, spin-polarised, light settings) on 4 vCPUs (AMD EPYC), summing to 5.6 min.", "r²SCAN single point, 2 runs (spin-polarised): 18 s (12 atoms, 484 k-points) and 22 s (24 atoms, 96 k-points, light settings) on 16 vCPUs (AMD EPYC).", "r²SCAN relaxation, 5 runs (spin-polarised): from 11 s (6 atoms, 968 k-points, 4 steps) to 28 s (12 atoms, 484 k-points, 4 steps) on 16 vCPUs (AMD EPYC), summing to 92 s.", "r²SCAN single point (6 atoms, 324 k-points, spin-polarised, light settings): 25 s on 4 vCPUs (AMD EPYC).", "r²SCAN single point with band energies (6 atoms, 968 k-points, bands at 234 k-points, spin-polarised): 12 s on 16 vCPUs (AMD EPYC).", "Together these used 63 vCPU-minutes."]}}